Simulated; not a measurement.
{"material": "amorphous SiO₂ on monolayer WS₂", "family": "amorphous insulators on monolayer channels", "design": {"channel": "WS2", "host": "Si", "guest": "Si", "share": 0.1, "nitrogen": 0}, "what": "one periodic stack of amorphous SiO₂ and monolayer WS₂, with two interfaces", "formula": "W12H8O88S24Si42", "method": "A stack is periodic, with one perfect trigonal prismatic sheet of 12 formula units between the two faces of a film of the insulator. The film was melted and quenched alone by the learned potential PET-MAD, with every mass set to 25 u, and four hydrogens on each face, which extra anions balance (two H₂O in an oxide). Restraints kept it within 21 Å, the anions apart, and each hydrogen on an anion near its face. That potential, with D3's dispersion, laid the sheet on the film and set the stack's height. Then r²SCAN+rVV10 relaxed its atoms for up to about eight steps at Γ, and r²SCAN at one other k-point lined up the sheet and the film's middle by the potentials at their atoms. The insulator's edges are medians over 6 cells of the glass alone, which PET-MAD quenched and r²SCAN relaxed. They are from PBE0 with 1/ε∞ of exact exchange, in one snapshot of PET-MAD's zero-point and 300 K vibrations. The sheet is cut from the 2H crystal, as r²SCAN+rVV10 relaxes that. Its edges are the free sheet's in HSE06, each moved as spin–orbit coupling moves r²SCAN's. The code is our DFT code, but for the crystal, the spin–orbit shifts and the glass's ε∞, which are VASP's.", "check_against_measurements": {"summary": "This method failed its check, against 20 barriers for holes by photoemission on MoS₂ and WS₂ of one or more layers. A change of insulator was 1.31 eV off (root mean square), where 0.5 was allowed and predicting no change gives 1.28. The values were 1.0 eV off, and the worst, one each of TiO₂ and ZnO, 2.5 eV. Three changes of channel on silica were 0.95 eV off, against 0.57. Six conduction edges by internal photoemission were from 0.4 eV too low to 1.4 eV too high. These figures are from before hydrogen was tethered to the anions in the melt. The channel's gap, which the barrier for electrons subtracts, is unchecked, as are the density, the permittivity and the bonds.", "properties": {}}, "caveats": ["The barriers rest on the dipoles of the film's faces, which the potential and the assumed amount of hydrogen set, and the standard errors leave that out. The potential feels no long-range field, and nothing keeps a film unpolarised. So a stack's barriers are for the film's middle, between faces whose own can differ by 2 eV. An insulator that is grown on a sheet may meet it quite differently, and its screening of the sheet's gap isn't included.", "A stack has a gap if r²SCAN gives it over 0.3 eV at its one k-point. The others are averaged in, and the mean is unsound if they are the majority.", "By our own rule, a cell is partly crystallised if its cations' strongest Bragg peak is over half a perfect crystal's. Glassy ones have 0.15 to 0.4 of it, and some lie between.", "The hybrid's gaps of these glasses can miss those of real films by about 2 eV either way. Silica's is 9.9 eV against a measured 8.9 (Afanas'ev and Stesmans, 2000).", "The quick quench leaves defects in some films, such as molecules of water, or silicon with under four anions."], "against_photoemission": "In this design's mean, the barrier for holes is 0.62 eV above one group's measured value. In this design's estimate for four sheets, against channels of more than one layer, the insulator's conduction edge over the channel's valence edge is 0.86 eV above one group's measured value, and the barrier for holes is 0.50 eV above one group's measured value.", "this_stack": {"electron_barrier_ev": 3.104, "hole_barrier_ev": 4.636, "r2scan_gap_at_one_k_point_ev": 2.475}, "mean_of_all_stacks": {"electron_barrier_ev": 3.15, "hole_barrier_ev": 4.59, "percent_with_a_gap": 81.25}, "partly_crystallised": false, "strongest_bragg_peak_of_the_cations": 0.24, "closest_pair_across_without_hydrogen": {"atoms": "S–O", "angstrom": 2.97}, "hydrogens_on_no_anion": 0, "quench_ps": 13.8, "structure_from_learned_potential": {"lattice_angstrom": [[10.97, 0.0, 0.0], [-5.485, 9.5, 0.0], [0.0, 0.0, 27.799]], "sites_fractional": [["W", 0.1821, 0.6695, 0.061], ["S", 0.848, 0.3362, 0.0051], ["S", 0.8472, 0.3357, 0.1173], ["W", 0.348, 0.0026, 0.0608], ["S", 0.0151, 0.6698, 0.0056], ["S", 0.0146, 0.6691, 0.1174], ["W", 0.1807, 0.1684, 0.0605], ["S", 0.8493, 0.8367, 0.0052], ["S", 0.8466, 0.8357, 0.1172], ["W", 0.3473, 0.5028, 0.0599], ["S", 0.0143, 0.1693, 0.0049], ["S", 0.0151, 0.1697, 0.117], ["W", 0.515, 0.8362, 0.0605], ["S", 0.1801, 0.5025, 0.0043], ["S", 0.1828, 0.5033, 0.117], ["W", 0.5156, 0.3355, 0.0602], ["S", 0.1804, 0.0017, 0.0048], ["S", 0.1817, 0.0035, 0.1173], ["W", 0.6813, 0.6688, 0.0606], ["S", 0.3473, 0.335, 0.004], ["S", 0.3492, 0.3366, 0.1151], ["W", 0.848, 0.0029, 0.0609], ["S", 0.5156, 0.67, 0.0041], ["S", 0.5135, 0.6682, 0.1161], ["W", 0.6813, 0.1694, 0.0606], ["S", 0.3484, 0.8361, 0.0045], ["S", 0.3493, 0.8365, 0.1169], ["W", 0.8477, 0.5022, 0.0611], ["S", 0.5147, 0.1685, 0.0043], ["S", 0.5151, 0.1696, 0.1168], ["W", 0.0149, 0.8363, 0.0615], ["S", 0.6824, 0.5028, 0.0044], ["S", 0.6808, 0.5027, 0.1168], ["W", 0.0148, 0.3366, 0.0611], ["S", 0.6823, 0.0029, 0.0045], ["S", 0.6812, 0.0035, 0.1164], ["O", 0.2554, 0.1031, 0.4491], ["O", 0.697, 0.6694, 0.6685], ["Si", 0.215, 0.0277, 0.6483], ["Si", 0.8056, 0.7683, 0.4337], ["O", 0.0736, 0.4239, 0.3596], ["Si", 0.4796, 0.7461, 0.2476], ["Si", 0.0905, 0.343, 0.7638], ["Si", 0.5879, 0.4827, 0.4913], ["O", 0.6531, 0.3338, 0.7868], ["O", 0.5832, 0.8501, 0.2066], ["O", 0.2244, 0.3382, 0.5681], ["Si", 0.6493, 0.7437, 0.7091], ["Si", 0.6654, 0.1908, 0.7846], ["O", 0.2956, 0.887, 0.7611], ["Si", 0.8073, 0.5881, 0.3431], ["O", 0.8657, 0.6914, 0.2963], ["Si", 0.8685, 0.862, 0.7881], ["O", 0.464, 0.9164, 0.6875], ["O", 0.0223, 0.2082, 0.7272], ["Si", 0.6535, 0.9163, 0.3388], ["O", 0.2189, 0.8991, 0.6743], ["O", 0.2404, 0.7093, 0.3165], ["O", 0.6029, 0.3884, 0.6723], ["O", 0.9161, 0.1549, 0.8912], ["O", 0.0965, 0.7515, 0.2504], ["Si", 0.5089, 0.0859, 0.3562], ["O", 0.0341, 0.3357, 0.5077], ["Si", 0.0813, 0.0984, 0.7293], ["O", 0.6895, 0.9024, 0.6948], ["Si", 0.2219, 0.9085, 0.5611], ["O", 0.1229, 0.0826, 0.6756], ["Si", 0.0473, 0.5814, 0.7259], ["O", 0.705, 0.0954, 0.6393], ["O", 0.4295, 0.1608, 0.7337], ["O", 0.6553, 0.454, 0.3311], ["Si", 0.5781, 0.3348, 0.2892], ["O", 0.9616, 0.8906, 0.453], ["O", 0.7696, 0.546, 0.6025], ["Si", 0.6411, 0.525, 0.6377], ["O", 0.2732, 0.4348, 0.3051], ["O", 0.7875, 0.2121, 0.8213], ["O", 0.4927, 0.1059, 0.4816], ["Si", 0.0671, 0.2377, 0.5428], ["O", 0.32, 0.71, 0.2316], ["O", 0.6578, 0.0719, 0.5458], ["O", 0.5173, 0.4781, 0.7735], ["Si", 0.4992, 0.0141, 0.5261], ["O", 0.6257, 0.8016, 0.3826], ["O", 0.5154, 0.0692, 0.8071], ["Si", 0.3034, 0.7053, 0.5396], ["O", 0.8897, 0.7609, 0.8256], ["O", 0.6793, 0.1667, 0.9086], ["O", 0.9872, 0.937, 0.747], ["O", 0.3563, 0.6168, 0.5719], ["Si", 0.8272, 0.2357, 0.8788], ["O", 0.8088, 0.9729, 0.3163], ["O", 0.3683, 0.937, 0.3668], ["O", 0.0217, 0.9641, 0.2739], ["O", 0.1972, 0.6048, 0.4982], ["O", 0.0595, 0.2821, 0.8176], ["Si", 0.7728, 0.1633, 0.5874], ["Si", 0.0344, 0.4804, 0.496], ["Si", 0.937, 0.0537, 0.2788], ["O", 0.4803, 0.6388, 0.7153], ["O", 0.4944, 0.3512, 0.4558], ["O", 0.1492, 0.6881, 0.3999], ["Si", 0.368, 0.4359, 0.2603], ["Si", 0.1083, 0.0066, 0.4804], ["O", 0.5241, 0.1737, 0.3072], ["O", 0.67, 0.4224, 0.5232], ["O", 0.4328, 0.8457, 0.5149], ["O", 0.0232, 0.2197, 0.2941], ["Si", 0.1782, 0.6624, 0.2632], ["Si", 0.4466, 0.2678, 0.6889], ["O", 0.9289, 0.3965, 0.8939], ["O", 0.5013, 0.186, 0.3965], ["O", 0.3905, 0.0214, 0.5643], ["O", 0.0751, 0.1128, 0.5125], ["O", 0.4935, 0.4907, 0.6099], ["O", 0.365, 0.3552, 0.6993], ["O", 0.9265, 0.1723, 0.5786], ["O", 0.9419, 0.5202, 0.5321], ["O", 0.1378, 0.117, 0.8591], ["O", 0.017, 0.4362, 0.75], ["O", 0.6818, 0.3675, 0.2432], ["O", 0.9718, 0.4605, 0.442], ["Si", 0.025, 0.8195, 0.2875], ["O", 0.9085, 0.5244, 0.3557], ["Si", 0.9997, 0.1343, 0.8468], ["O", 0.4689, 0.5014, 0.5193], ["O", 0.3715, 0.1634, 0.644], ["O", 0.2548, 0.3603, 0.217], ["O", 0.1143, 0.8548, 0.3372], ["Si", 0.2196, 0.8017, 0.3569], ["Si", 0.1082, 0.389, 0.3061], ["O", 0.4825, 0.5992, 0.2487], ["Si", 0.403, 0.4809, 0.7374], ["Si", 0.4302, 0.1833, 0.4476], ["O", 0.6357, 0.0487, 0.3563], ["O", 0.8854, 0.6168, 0.9024], ["Si", 0.3733, 0.0467, 0.7805], ["Si", 0.5633, 0.3989, 0.8118], ["O", 0.4141, 0.286, 0.8376], ["Si", 0.2645, 0.1496, 0.8205], ["O", 0.0815, 0.4886, 0.2665], ["O", 0.2572, 0.4536, 0.7602], ["O", 0.814, 0.6858, 0.3872], ["O", 0.883, 0.9962, 0.8181], ["Si", 0.0286, 0.5236, 0.3893], ["Si", 0.6362, 0.0152, 0.6891], ["Si", 0.7933, 0.4529, 0.5615], ["O", 0.7033, 0.6387, 0.4701], ["O", 0.8655, 0.0441, 0.226], ["O", 0.6637, 0.5092, 0.8518], ["Si", 0.3027, 0.8435, 0.7057], ["O", 0.1447, 0.9631, 0.5973], ["O", 0.2057, 0.1758, 0.7695], ["O", 0.7833, 0.3159, 0.5868], ["O", 0.6843, 0.1326, 0.7325], ["O", 0.7405, 0.8719, 0.4182], ["O", 0.5326, 0.8237, 0.2997], ["O", 0.1488, 0.9048, 0.5105], ["O", 0.4452, 0.3466, 0.2707], ["O", 0.9369, 0.6255, 0.7218], ["O", 0.7322, 0.7495, 0.8968], ["Si", 0.7912, 0.6598, 0.8685], ["O", 0.2088, 0.6707, 0.7068], ["Si", 0.3827, 0.4824, 0.5685], ["O", 0.7209, 0.7635, 0.7617], ["O", 0.2134, 0.7584, 0.5721], ["H", 0.9267, 0.0966, 0.1996], ["H", 0.6818, 0.915, 0.2137], ["H", 0.7672, 0.3649, 0.2481], ["H", 0.2897, 0.3431, 0.1873], ["H", 0.9532, 0.6836, 0.9246], ["H", 0.6556, 0.7005, 0.919], ["H", 0.6002, 0.0912, 0.8923], ["H", 0.8991, 0.4664, 0.895]]}, "structure_after_r2scan": {"lattice_angstrom": [[10.97, 0.0, 0.0], [-5.485, 9.5, 0.0], [0.0, 0.0, 27.799]], "sites_fractional": [["W", 0.209, 0.668, 0.0601], ["S", 0.8747, 0.3344, 0.0039], ["S", 0.8747, 0.3343, 0.1167], ["W", 0.3748, 0.0011, 0.0605], ["S", 0.0421, 0.6682, 0.0042], ["S", 0.0421, 0.6675, 0.1168], ["W", 0.208, 0.1672, 0.0602], ["S", 0.8761, 0.8346, 0.0038], ["S", 0.8743, 0.8344, 0.1168], ["W", 0.3745, 0.5012, 0.0597], ["S", 0.0422, 0.1682, 0.0036], ["S", 0.041, 0.1678, 0.1165], ["W", 0.542, 0.8348, 0.0599], ["S", 0.2077, 0.5011, 0.0033], ["S", 0.2086, 0.5016, 0.1164], ["W", 0.5423, 0.3345, 0.0602], ["S", 0.2081, 0.0008, 0.0039], ["S", 0.2084, 0.0013, 0.1171], ["W", 0.7085, 0.6675, 0.0601], ["S", 0.375, 0.3338, 0.0036], ["S", 0.3756, 0.3349, 0.1158], ["W", 0.875, 0.0012, 0.0598], ["S", 0.542, 0.6679, 0.0034], ["S", 0.5412, 0.6674, 0.1161], ["W", 0.7081, 0.1679, 0.0599], ["S", 0.3753, 0.8353, 0.0036], ["S", 0.3756, 0.8344, 0.1165], ["W", 0.8747, 0.501, 0.0603], ["S", 0.5405, 0.1675, 0.0041], ["S", 0.542, 0.1678, 0.1169], ["W", 0.0419, 0.8348, 0.0606], ["S", 0.708, 0.5005, 0.0036], ["S", 0.7086, 0.5015, 0.1168], ["W", 0.0417, 0.3349, 0.0601], ["S", 0.7087, 0.0016, 0.0033], ["S", 0.7087, 0.0017, 0.1158], ["O", 0.246, 0.1029, 0.4491], ["O", 0.6898, 0.6686, 0.6697], ["Si", 0.2067, 0.0285, 0.6485], ["Si", 0.7981, 0.7666, 0.4343], ["O", 0.0684, 0.4238, 0.3599], ["Si", 0.4696, 0.746, 0.2472], ["Si", 0.0848, 0.3454, 0.7648], ["Si", 0.5785, 0.4818, 0.4916], ["O", 0.6481, 0.3337, 0.7865], ["O", 0.572, 0.8533, 0.2068], ["O", 0.2156, 0.3381, 0.5692], ["Si", 0.6411, 0.7442, 0.7095], ["Si", 0.6593, 0.1901, 0.7848], ["O", 0.2862, 0.8883, 0.7616], ["Si", 0.8005, 0.5868, 0.3439], ["O", 0.8553, 0.6914, 0.2975], ["Si", 0.8614, 0.8638, 0.7876], ["O", 0.4551, 0.9179, 0.688], ["O", 0.0166, 0.2122, 0.7274], ["Si", 0.6438, 0.9141, 0.3383], ["O", 0.21, 0.9004, 0.675], ["O", 0.229, 0.7061, 0.3169], ["O", 0.595, 0.3882, 0.6722], ["O", 0.9118, 0.1575, 0.8916], ["O", 0.0858, 0.7496, 0.2514], ["Si", 0.5005, 0.0848, 0.3563], ["O", 0.026, 0.336, 0.5085], ["Si", 0.0728, 0.1, 0.7289], ["O", 0.68, 0.9013, 0.6938], ["Si", 0.214, 0.9081, 0.5617], ["O", 0.1165, 0.0865, 0.6752], ["Si", 0.0412, 0.5836, 0.7275], ["O", 0.6957, 0.0957, 0.6393], ["O", 0.4217, 0.1617, 0.7336], ["O", 0.648, 0.452, 0.3331], ["Si", 0.5721, 0.3357, 0.2903], ["O", 0.9522, 0.8898, 0.4546], ["O", 0.7612, 0.5465, 0.6025], ["Si", 0.6333, 0.5254, 0.6381], ["O", 0.2657, 0.4357, 0.3041], ["O", 0.7815, 0.2085, 0.8209], ["O", 0.4812, 0.1044, 0.4825], ["Si", 0.0591, 0.2381, 0.5436], ["O", 0.3095, 0.7095, 0.2321], ["O", 0.6499, 0.0735, 0.5457], ["O", 0.5136, 0.4793, 0.7728], ["Si", 0.4904, 0.0137, 0.5267], ["O", 0.6195, 0.7999, 0.3821], ["O", 0.5086, 0.0701, 0.8071], ["Si", 0.2945, 0.7048, 0.54], ["O", 0.886, 0.7625, 0.8237], ["O", 0.6806, 0.1791, 0.9089], ["O", 0.9749, 0.9379, 0.7449], ["O", 0.3475, 0.6164, 0.5723], ["Si", 0.8254, 0.2401, 0.878], ["O", 0.7987, 0.9719, 0.3156], ["O", 0.3592, 0.9362, 0.3662], ["O", 0.0131, 0.9633, 0.2747], ["O", 0.189, 0.6047, 0.4984], ["O", 0.0552, 0.2831, 0.8184], ["Si", 0.7644, 0.1638, 0.5876], ["Si", 0.0262, 0.4803, 0.4961], ["Si", 0.9289, 0.0532, 0.2789], ["O", 0.4721, 0.6393, 0.7156], ["O", 0.4856, 0.3501, 0.4561], ["O", 0.1422, 0.6877, 0.4007], ["Si", 0.3614, 0.4361, 0.2596], ["Si", 0.1003, 0.0069, 0.4811], ["O", 0.5163, 0.1737, 0.3076], ["O", 0.6615, 0.4219, 0.5234], ["O", 0.4245, 0.8454, 0.5156], ["O", 0.0149, 0.2189, 0.2947], ["Si", 0.1675, 0.6605, 0.2635], ["Si", 0.4385, 0.2681, 0.6888], ["O", 0.9296, 0.403, 0.8895], ["O", 0.4932, 0.1835, 0.3972], ["O", 0.3827, 0.0203, 0.5656], ["O", 0.0682, 0.1137, 0.5133], ["O", 0.4855, 0.4922, 0.6107], ["O", 0.3573, 0.3556, 0.6996], ["O", 0.9179, 0.1722, 0.5791], ["O", 0.9333, 0.5202, 0.532], ["O", 0.1341, 0.1183, 0.8596], ["O", 0.0117, 0.4394, 0.7521], ["O", 0.677, 0.3705, 0.2447], ["O", 0.9641, 0.4591, 0.442], ["Si", 0.0151, 0.8183, 0.2882], ["O", 0.9043, 0.525, 0.3549], ["Si", 0.9953, 0.1355, 0.8476], ["O", 0.4593, 0.4992, 0.52], ["O", 0.3636, 0.1636, 0.6438], ["O", 0.2497, 0.3554, 0.2163], ["O", 0.1041, 0.8523, 0.338], ["Si", 0.2104, 0.8002, 0.3572], ["Si", 0.1005, 0.3885, 0.306], ["O", 0.4734, 0.5994, 0.2471], ["Si", 0.397, 0.4817, 0.7378], ["Si", 0.4208, 0.1823, 0.4478], ["O", 0.6263, 0.0462, 0.3564], ["O", 0.8876, 0.6241, 0.901], ["Si", 0.3671, 0.0489, 0.7805], ["Si", 0.5607, 0.4013, 0.8115], ["O", 0.41, 0.2884, 0.8368], ["Si", 0.2595, 0.1526, 0.8204], ["O", 0.0718, 0.4867, 0.2666], ["O", 0.252, 0.4541, 0.7614], ["O", 0.809, 0.6822, 0.389], ["O", 0.8794, 0.9981, 0.8185], ["Si", 0.0224, 0.5232, 0.3893], ["Si", 0.6274, 0.0148, 0.689], ["Si", 0.785, 0.4532, 0.5616], ["O", 0.6929, 0.6386, 0.4708], ["O", 0.8586, 0.044, 0.226], ["O", 0.6624, 0.5113, 0.8512], ["Si", 0.2939, 0.8445, 0.7063], ["O", 0.1361, 0.9626, 0.5976], ["O", 0.196, 0.1735, 0.7696], ["O", 0.7757, 0.3167, 0.5872], ["O", 0.6768, 0.1315, 0.7325], ["O", 0.7356, 0.8709, 0.417], ["O", 0.5214, 0.8203, 0.3], ["O", 0.1433, 0.9062, 0.5108], ["O", 0.4411, 0.3505, 0.2719], ["O", 0.9319, 0.6291, 0.7243], ["O", 0.7305, 0.7528, 0.8951], ["Si", 0.7898, 0.663, 0.8675], ["O", 0.2015, 0.6719, 0.7074], ["Si", 0.3742, 0.4822, 0.5692], ["O", 0.7107, 0.7671, 0.7627], ["O", 0.2044, 0.7576, 0.5726], ["H", 0.9208, 0.0953, 0.1997], ["H", 0.6714, 0.9157, 0.2135], ["H", 0.75, 0.3466, 0.2459], ["H", 0.2865, 0.3337, 0.188], ["H", 0.9657, 0.6969, 0.9185], ["H", 0.6605, 0.7083, 0.9199], ["H", 0.5993, 0.0975, 0.8961], ["H", 0.9001, 0.4726, 0.8933]]}, "definitions": "The barrier for holes is the channel's valence edge less the insulator's, and that for electrons is the insulator's conduction edge less the channel's. By our own rule, the glass's valence edge passes over one filled level for every 20 anions, which in oxides usually puts it 0.2 to 0.7 eV under the highest, and with nitrogen can put it further. Its conduction edge passes over up to as many empty levels that are spread over fewer than ten atoms.", "run_times": ["r²SCAN and HSE06 on the channel in our DFT code, 2 runs (3 to 12 atoms): 22 to 28 s each on 16 vCPUs (AMD EPYC, Intel Xeon).", "melt, quench and vibrations of the glass with PET-MAD, 6 runs (117 atoms): 2,438 to 2,602 s each on 4 vCPUs (AMD EPYC).", "r²SCAN relaxation of the glass in our DFT code, 6 runs (117 atoms): 114 to 294 s each on 16 vCPUs (AMD EPYC, Intel Xeon).", "levels of the glass in our DFT code, once with HSE06 and twice with dielectric-dependent PBE0, 6 runs (117 atoms): 205 to 374 s each on 16 vCPUs (AMD EPYC, Intel Xeon).", "melt and quench of the film with PET-MAD, 16 runs (138 atoms): 1,742 to 2,291 s each on 4 vCPUs (AMD EPYC).", "relaxation of the sheet on the film with PET-MAD and D3, 16 runs (174 atoms): 296 to 808 s each on 4 vCPUs (AMD EPYC, Intel Xeon).", "r²SCAN+rVV10 relaxation of the stack in our DFT code, 16 runs (174 atoms): 62 to 359 s each on 16 vCPUs (AMD EPYC, Intel Xeon)."]}